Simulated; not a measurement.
{"property": "how strain changes a hop's barrier", "host": "orthorhombic NiSi", "formula": "NiSi", "defect": "As on a site of Si paired with a vacancy of Si", "symbol": "As_Si–v_Si", "method": "Plane-wave PAW DFT, in a supercell of 96 sites with 4×4×4 k-points, Methfessel–Paxton smearing of 0.2 eV and the defect's own symmetry, at 0 K and without vibrations, dispersion or spin–orbit coupling. The starts are the lowest form and the highest saddle of the lowest path for long-range travel that a search with elastic bands had found in r²SCAN, without strain and with an older build. That path keeps the vacancy within 4.7 Å of the guest. PBEsol relaxed the atoms to 0.005 eV/Å without strain, and to 0.01 at each strain of the series. The saddle, to twice those forces, came from a minimum-mode search on 2×2×2 k-points that tested its curvature and order once but not its ends, and was mostly followed by relaxations across that mode and our own Newton steps along it. r²SCAN and RPBE each moved the atoms again, without strain. Each method has its own lattice and elastic constants, and its cutoff's middle is 390 eV in PBEsol, 570 eV in r²SCAN and 390 eV in RPBE. Each relaxed cell was searched for lower electronic states of that symmetry. A strained one starts from the unstrained structure and magnetic order, so another form may come lower under strain. Dipoles come from the stress less the perfect supercell's, averaged over the defect's own symmetry.", "known_error": "This kind missed its check against measurements. The main methods missed five measured migration volumes, all small and four of them in metals, by 93% of their mean size on average, and one in its sign. PBEsol came within 15% on average of ten activation volumes of diffusion in Cu, Ag, Au and Al, but those are mostly the vacancy's formation. Five interstitials' anisotropies at rest in bcc metals came within 4% on average, though four were measured only as one range. No compound or saddle's anisotropy was checked. The k-mesh suits the barrier and the migration volume, in which its error mostly cancels, but is coarse for each state's own relaxation volume and dipole. ", "definitions": "Strain and stress are positive in tension. The conventional cell's a lies along x and its b in the plane of x and y, and tensors are listed as xx, yy, zz, yz, xz and xy. The elastic dipole is minus the formation energy's slope in the strain, with the atoms' chemical potentials fixed. The relaxation volume is that energy's slope in the pressure, where 1 Å³ is 6.24 meV/GPa. It's the crystal's change of volume at a fixed number of sites. An atom's listed neighbours are only its nearest, and may leave out bonds that are over about a tenth longer. So these volumes and the series leave out the new site that a vacancy's atom may take elsewhere, which its formation volume and enthalpy would include. The barrier is the saddle's energy over the lowest form's, which needn't lie beside it, and leaves out the defect's formation. The migration dipole is the saddle's less the mean over the lowest form's orientations, and a positive migration volume means that pressure raises the barrier. Under biaxial strain the crystal is a film on the named plane with a free face, and under uniaxial stress a bar along the named direction with free sides, both by linear elasticity.", "notes": ["In this host the slopes under biaxial strain or uniaxial stress depend on the k-mesh, and are rough. In four repeats on a finer k-mesh in this host, a slope under biaxial strain or uniaxial stress moved by 12 to 43% of its record's largest.", "The series changes the barrier by more than the margin at which the search met another form. No such rival was strained, so at the larger strains this needn't be the barrier to travel.", "Without strain, one such path runs only along one line, or any equivalent one, and the search found none as low that spreads further."], "host_crystal": {"space_group": "Pnma", "a_b_c_Å": {"PBEsol": [5.099, 3.359, 5.511], "r²SCAN": [5.111, 3.345, 5.568], "RPBE": [5.213, 3.378, 5.667]}, "volume_per_atom_Å3": {"PBEsol": 11.8, "r²SCAN": 11.9, "RPBE": 12.48}, "bulk_modulus_GPa": {"PBEsol": 182, "r²SCAN": 179, "RPBE": 156}, "elastic_constants_in_PBEsol_GPa": {"C11": 294, "C12": 178, "C13": 100, "C22": 244, "C23": 165, "C33": 246, "C44": 119, "C55": 142, "C66": 141}}, "lowest_form": {"structure_in_PBEsol": {"point_group_within_0.04_Å": "1", "in_words": "One As has 6 Ni at 2.29 to 2.49 Å, and lies on a site of Si, which in the perfect crystal has 6 neighbours at a mean 2.33 Å. A site of Si, which in the perfect crystal has 6 neighbours at a mean 2.33 Å, is empty, with 6 Ni at 2.25 to 2.44 Å from its middle.", "nearest_atoms_Å": ["As 0.86 -0.80 0.43", "Ni -2.53 0.80 1.04", "Ni 0.02 0.83 1.80", "Ni 0.13 -0.92 -1.77", "Ni 2.66 -0.88 -1.04", "Ni 0.14 2.48 -1.72", "Ni -0.01 -2.58 1.75", "Ni -2.44 2.52 -1.02", "Ni -2.45 -0.92 -1.03", "Ni 2.55 0.83 1.06", "Ni 2.54 -2.53 1.05"]}, "Bader_charges_and_volumes_in_PBEsol": "As -0.05 e and 15.6 Å³; the perfect host's Ni -0.57 e and 12.2 Å³; the perfect host's Si +0.57 e and 11.4 Å³", "elastic_dipole_eV": {"PBEsol": [-3.5, -4.9, 0.9, 0.7, 0.1, 0.2], "r²SCAN": [-2.9, -4.7, 2.1, 0.7, 0.0, 0.3], "RPBE": [-2.0, -4.3, 2.4, 0.7, 0.1, 0.3]}, "relaxation_volume_Å3": {"PBEsol": -1.4, "r²SCAN": -0.9, "RPBE": -0.6}}, "saddle": {"structure_in_PBEsol": {"point_group_within_0.04_Å": "1", "in_words": "One As has 6 Ni at 2.30 to 2.47 Å, and lies on a site of Si, which in the perfect crystal has 6 neighbours at a mean 2.33 Å. One Si lies between the sites, with 4 Ni at 2.16 to 2.33 Å and 1 Si at 2.30 Å. A site of Si, which in the perfect crystal has 6 neighbours at a mean 2.33 Å, is empty, with 6 Ni at 2.28 to 2.48 Å from its middle. A second has the same distances.", "nearest_atoms_Å": ["As 1.64 -0.64 1.85", "Si -0.69 0.36 -1.06", "Ni 0.96 -0.84 -0.36", "Ni -1.77 -0.75 0.47", "Ni 0.85 1.02 -2.42", "Ni -1.80 0.97 2.47", "Ni -1.77 1.00 -3.02", "Si -2.88 0.96 -0.70", "Ni 0.87 2.62 -0.34", "Ni 0.77 0.99 3.21", "Ni -1.84 -2.36 -3.08", "Ni 3.43 -0.72 0.36", "Ni -1.68 2.62 0.35", "Ni 0.74 -2.41 3.16", "Ni 3.30 1.01 2.47", "Ni 0.78 -2.46 -2.40", "Ni 3.30 -2.37 2.45"]}, "Bader_charges_and_volumes_in_PBEsol": "As -0.04 e and 15.5 Å³; Si +0.53 e and 12.6 Å³", "elastic_dipole_eV": {"PBEsol": [5.1, -1.0, 5.2, -1.8, -2.6, -0.9], "r²SCAN": [5.5, -0.9, 6.6, -1.4, -2.2, -0.6], "RPBE": [5.5, -0.7, 6.6, -1.3, -2.0, -0.6]}, "relaxation_volume_Å3": {"PBEsol": 3.7, "r²SCAN": 4.1, "RPBE": 4.7}}, "hop": {"largest_moves_between_its_ends": "Si by (0.6, 1.7, 2.7) Å", "barrier_eV": {"PBEsol": 1.61, "r²SCAN": 1.51, "RPBE": 1.39}, "migration_dipole_eV": {"PBEsol": [8.6, 3.9, 4.3, -1.8, -2.6, -0.9], "r²SCAN": [8.4, 3.8, 4.5, -1.4, -2.2, -0.6], "RPBE": [7.5, 3.6, 4.2, -1.3, -2.0, -0.6]}, "migration_volume_Å3": {"PBEsol": 5.1, "r²SCAN": 5.0, "RPBE": 5.3}, "slopes_of_the_barrier": {"meV_per_%_of_biaxial_strain": {"(0 0 1)": {"PBEsol": -79, "r²SCAN": -78, "RPBE": -70}}, "meV_per_%_of_strain_under_uniaxial_stress": {"[1 0 0]": {"PBEsol": -60, "r²SCAN": -59, "RPBE": -50}}}, "classical_rates_with_an_assumed_prefactor_of_1e13_per_s": {"at_400_°C": {"log10_of_hops_per_s": {"PBEsol": 0.9, "r²SCAN": 1.7, "RPBE": 2.6}, "factor_at_1_GPa_of_pressure": {"PBEsol": 0.58, "r²SCAN": 0.58, "RPBE": 0.57}, "range_of_the_methods_in_decades": 1.7}}}, "agreement_of_the_methods": "Each of the defect's volumes and slopes has 3 methods. Of the 5 that aren't close to zero, they agree on every sign, and their range is a median 17% of the largest size.", "series_in_PBEsol": {"hydrostatic_pressure": {"volume_change_%": [-1.5, 0.0, 1.5], "pressure_GPa": [2.82, 0.0, -2.63], "lowest_form": {"mean_distance_from_As_to_its_6_nearest_Ni_Å": [2.362, 2.374, 2.386], "mean_distance_from_an_empty_site_of_Si_to_its_neighbours_Å": [2.344, 2.365, 2.386]}, "saddle": {"mean_distance_from_As_to_its_6_nearest_Ni_Å": [2.359, 2.37, 2.381], "mean_distance_from_an_empty_site_of_Si_to_its_neighbours_less_any_that_has_left_its_site_Å": [2.369, 2.385, 2.401]}, "barrier_eV": [1.702, 1.614, 1.528]}, "biaxial_strain_on_(0 0 1)": {"strain_%": [-2.0, -1.0, 0.0, 1.0, 2.0], "stress_GPa": [-6.68, -3.2, 0.0, 2.91, 5.59], "volume_change_per_unit_strain": 0.92, "lowest_form": {"mean_distance_from_As_to_its_6_nearest_Ni_Å": [2.363, 2.368, 2.374, 2.379, 2.386], "mean_distance_from_an_empty_site_of_Si_to_its_neighbours_Å": [2.334, 2.35, 2.365, 2.379, 2.394]}, "saddle": {"mean_distance_from_As_to_its_6_nearest_Ni_Å": [2.358, 2.364, 2.37, 2.376, 2.384], "mean_distance_from_an_empty_site_of_Si_to_its_neighbours_less_any_that_has_left_its_site_Å": [2.356, 2.37, 2.385, 2.399, 2.415]}, "barrier_eV": [1.734, 1.684, 1.614, 1.527, 1.433]}, "uniaxial_stress_along_[1 0 0]": {"strain_%": [-1.0, 0.0, 1.0], "stress_GPa": [-1.74, 0.0, 1.46], "volume_change_per_unit_strain": 0.32, "lowest_form": {"mean_distance_from_As_to_its_6_nearest_Ni_Å": [2.372, 2.374, 2.376], "mean_distance_from_an_empty_site_of_Si_to_its_neighbours_Å": [2.362, 2.365, 2.368]}, "saddle": {"mean_distance_from_As_to_its_6_nearest_Ni_Å": [2.368, 2.37, 2.372], "mean_distance_from_an_empty_site_of_Si_to_its_neighbours_less_any_that_has_left_its_site_Å": [2.383, 2.385, 2.387]}, "barrier_eV": [1.671, 1.614, 1.553]}}, "run_times": ["PBEsol relaxation and search for lower states of the perfect supercell, in the DFT code (96 atoms): 40 s on 32 vCPUs (AMD EPYC).", "PBEsol relaxation and search for lower states, in the DFT code (95 atoms): 268 s on 32 vCPUs (AMD EPYC).", "PBEsol relaxations and searches for lower states under strain of the perfect supercell, in the DFT code, 3 runs (96 atoms): 86 to 167 s each on 32 vCPUs (AMD EPYC).", "PBEsol relaxations and searches for lower states under strain, in the DFT code, 3 runs (95 atoms): 517 to 1,201 s each on 32 vCPUs (AMD EPYC).", "PBEsol saddle search, in the DFT code (95 atoms): 161 s on 32 vCPUs (AMD EPYC).", "PBEsol saddle search and search for lower states, in the DFT code (95 atoms): 210 s on 32 vCPUs (AMD EPYC).", "PBEsol saddle searches and searches for lower states under strain, in the DFT code, 3 runs (95 atoms): 495 to 1,282 s each on 32 vCPUs (AMD EPYC).", "r²SCAN relaxation and search for lower states of the perfect supercell, in the DFT code (96 atoms): 93 s on 32 vCPUs (AMD EPYC).", "r²SCAN relaxation and search for lower states, in the DFT code (95 atoms): 682 s on 32 vCPUs (AMD EPYC).", "r²SCAN saddle search and search for lower states, in the DFT code (95 atoms): 918 s on 32 vCPUs (AMD EPYC).", "RPBE relaxation and search for lower states of the perfect supercell, in the DFT code (96 atoms): 44 s on 32 vCPUs (AMD EPYC).", "RPBE relaxation and search for lower states, in the DFT code (95 atoms): 384 s on 32 vCPUs (AMD EPYC).", "RPBE saddle search and search for lower states, in the DFT code (95 atoms): 330 s on 32 vCPUs (AMD EPYC)."]}